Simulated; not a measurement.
{"formula": "Li4Dy3BiS8", "space_group": "R-3m", "property": "band gap", "method": {"name": "HSE06, without phonons or spin–orbit coupling, but for the values that name the coupling", "program": "our DFT code", "known_error": "In our tests on 56 compounds of Tl, Pb or Bi, HSE06 without spin–orbit coupling missed the measured gap by 0.5 eV on average, and was usually too wide."}, "notes": ["Whether the gap is direct is left open, since the calculated cell is nearly 4 copies of a smaller one, whose bands it folds together.", "Real 4f levels can lie within the gap, and absorb light below it.", "In our tests on 16 gaps under 4 eV, HSE06 with the coupling was 0.2 eV narrower than measured on average, and it can be 1 eV narrower in an ionic crystal.", "The remaining notes are on the crystal's structure and ground state.", "Dy is calculated as trivalent, with its 4f electrons held in the core, so their moment and levels are left out. Its PAW file is pslibrary's, regenerated with an added f projector that was set by agreement with VASP.", "The ground state's values with spin–orbit coupling are our DFT code's without it, plus the changes that VASP finds in r²SCAN, since our DFT code can't add it with our PAW files that hold 4f electrons in the core."], "caution": "The crystal's structure or ground state is in some doubt; see the notes after the results.", "values": {"band_gap_eV": 2.8, "gap_type": null, "least_direct_gap_eV": null, "band_gap_with_spin_orbit_eV": 2.63}, "structure": {"cell": {"a": 7.851, "c": 18.594}, "sites": [["Li", "3a", 0, 0, 0], ["Li", "9e", 0.5, 0, 0], ["Dy", "9d", 0.5, 0, 0.5], ["Bi", "3b", 0, 0, 0.5], ["S", "6c", 0, 0, 0.2493], ["S", "18h", 0.1635, 0.8365, 0.0824]], "relaxed_in": "r²SCAN", "starting_structure": "a calculated one from the Alexandria database"}, "ground_state": {"method": "r²SCAN", "program": "our DFT code", "energy_above_hull_meV_per_atom": 3, "band_gap_eV": 2.38, "band_gap_with_spin_orbit_eV": 2.21, "magnetic_order_without_4f_moments": "none"}, "notes_on_the_results": {"notes": ["The gap with spin–orbit coupling is HSE06's, less the 0.17 eV that the coupling takes from the gap in VASP's r²SCAN on this structure. That is only an estimate, and may be too wide, since VASP's band edges weren't searched for. The coupling can't be added in our DFT code, since our PAW files with 4f electrons in the core are only scalar-relativistic.", "The remaining notes are on the crystal's structure and ground state.", "The ground state's band edges weren't searched for again with spin–orbit coupling, so its gap with that may be too wide."]}, "run_times": {"this_property": ["Our DFT code, HSE06 single point with band energies (16 atoms, 3×3×3 k-mesh, bands at 5 k-points): 1.8 min on 16 vCPUs (AMD EPYC)."]}}